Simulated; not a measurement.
{"formula": "AuSbS2", "space_group": "R-3m", "property": "spin–orbit splittings at the band edges", "method": {"name": "r²SCAN with spin–orbit coupling", "program": "dft", "known_error": "In our tests on 11 semiconductors with no atom heavier than tellurium, r²SCAN's split-off energies were typically 5% under the measured ones (in Carrier and Wei, arXiv:cond-mat/0403409), while its gaps are usually too narrow, and its spin splittings have had only one test against measurement (Sakano et al., arXiv:1205.3005)."}, "notes": ["The bands, and so the gap, were made self-consistent with spin–orbit coupling, with no atom moved.", "The crystal has an inversion, which with time reversal keeps every level twofold, so no band's spins are split.", "Coordinates of k are in the reciprocal axes of the conventional cell.", "The remaining notes are on the crystal's structure and ground state.", "Without spin–orbit coupling, a narrow gap in r²SCAN+rVV10 of a compound of Sb, Te, Hg or Tl can be too wide as well as too narrow."], "caution": "The crystal's structure or ground state is in some doubt; see the notes after the results.", "structure": {"cell": {"a": 4.031, "c": 22.321}, "sites": [["Au", "3a", 0, 0, 0], ["Sb", "3b", 0, 0, 0.5], ["S", "6c", 0, 0, 0.1015]], "relaxed_in": "r²SCAN+rVV10", "starting_structure": "a calculated one from the Alexandria database"}, "values": {"r²SCAN_gap_without_the_coupling_eV": 0.6, "r²SCAN_gap_with_the_coupling_eV": 0.5, "valence_top_at": "near k = (0.27, 0.27, 1.5)", "conduction_bottom_at": "Γ", "valence_spin_splitting_meV": 0, "valence_spin_splitting_coefficient_α_eV_Å": 0, "conduction_spin_splitting_meV": 0, "conduction_spin_splitting_coefficient_α_eV_Å": 0}, "ground_state": {"method": "r²SCAN+rVV10", "program": "dft", "energy_above_hull_meV_per_atom": 138, "magnetic_order": "none"}, "notes_on_the_results": {"notes": ["Without the coupling, the conduction edge at Γ has three levels within 1.24 eV. With it, the second pair of levels there lies 1.14 eV higher than the first, and the third 1.52 eV higher. The closest fit to one threefold level has a split-off energy of 633 meV. That doesn't count as a value, since levels so far apart may be unrelated, and fit by chance.", "Without the coupling, the valence edge isn't a threefold level that lies clear of the other bands, so it gets no split-off energy.", "The remaining notes are on the crystal's structure and ground state.", "Another structure of this formula, one built by analogy in space group C2/c, lies 92 meV per atom below the crystal."]}, "run_times": {"this_property": ["r²SCAN single point, 2 runs (4 atoms): 3 s (100 k-points) and 10 s (400 k-points) on 4 vCPUs.", "r²SCAN single point with band energies, 3 runs (4 atoms, 256 k-points): from 12 s (bands at 50 k-points) to 14 s (bands at 151 k-points) on 4 vCPUs (Intel Xeon), summing to 39 s.", "r²SCAN+SOC single point with band energies (4 atoms, 196 k-points, with a search for the band edges over many further k-points): 6 s on 16 vCPUs (AMD EPYC).", "Together these used 5.1 vCPU-minutes."]}}